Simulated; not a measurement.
{"formula": "CsTi3O(PO4)(P2O7)2", "space_group": "Cm", "property": "band gap under pressure", "method": {"name": "r²SCAN, from cells of slightly less and more volume with the shape and atoms relaxed, at 0 K", "program": "dft", "known_error": "In our tests of r²SCAN on nine mostly stiff crystals without moments, the gap's dE/d ln V was on average 1.0 eV from the measured one and its dE/dP 7 meV per GPa, though a soft crystal's error per GPa can be many times that."}, "notes": ["The remaining notes are on the crystal's structure and ground state.", "In a wide-gap oxide of Ti, V, Nb, Ta, Mo or W, the gap in r²SCAN is typically 0 to 15% below the measured edge of absorption, by our tests."], "values": {"gap_slope_with_pressure_meV_per_GPa": 59.0, "gap_slope_with_log_volume_eV": -5.48, "least_direct_gap_slope_with_log_volume_eV": -5.41, "hydrostatic_bulk_modulus_GPa": 92.9}, "structure": {"cell": {"a": 9.378, "b": 14.194, "c": 6.338, "beta": 105.8}, "sites": [["Cs", "2a", -0.0006, 0, 0.002], ["Ti", "2a", 0.3319, 0, 0.6798], ["Ti", "4b", 0.2309, 0.3769, 0.3431], ["P", "2a", 0.4283, 0, 0.221], ["P", "4b", 0.0975, 0.185, 0.5246], ["P", "4b", 0.1338, 0.3537, 0.794], ["O", "2a", 0.3251, 0, 0.3718], ["O", "2a", 0.3287, 0, 0.9845], ["O", "2a", 0.7829, 0, 0.3394], ["O", "4b", 0.024, 0.4109, 0.2623], ["O", "4b", 0.0965, 0.2454, 0.7384], ["O", "4b", 0.1717, 0.2408, 0.3825], ["O", "4b", 0.1792, 0.0954, 0.6191], ["O", "4b", 0.2177, 0.3558, 0.0341], ["O", "4b", 0.2345, 0.3878, 0.6584], ["O", "4b", 0.4374, 0.3374, 0.4119], ["O", "4b", 0.4864, 0.0955, 0.7432]], "relaxed_in": "r²SCAN", "starting_structure": "a calculated one from the Materials Project"}, "ground_state": {"method": "r²SCAN", "program": "dft", "energy_above_hull_meV_per_atom": 0, "band_gap_eV": 3.34, "magnetic_order": "none"}, "notes_on_the_results": {"notes": ["With 2% less and more volume (steps of 0.02 in ln V), and the shape and atoms relaxed, the pressure changes by +1.88 and −1.84 GPa, which is a bulk modulus of 92.9 GPa. Each 1% of volume changes a by 0.50%, b by 0.31% and c by 0.29%, and the angles too.", "The r²SCAN gap changes by +110 meV when squeezed and by −110 meV when stretched, so dE/d ln V is −5.48 eV and dE/dP is 59.0 meV per GPa.", "The least direct gap changes by +108 meV when squeezed and by −108 meV when stretched, so its dE/d ln V is −5.41 eV and its dE/dP is 58.2 meV per GPa."]}, "run_times": {"this_property": ["r²SCAN relaxation in a fixed cell, 9 runs (28 atoms, 96 k-points): from 31 s (2 steps) to 64 s (7 steps) on 16 vCPUs (AMD EPYC), summing to 8.2 min.", "r²SCAN single point with band energies, 3 runs (28 atoms, 24 k-points): from 16 s (bands at 40 k-points) to 21 s (bands at 53 k-points) on 16 vCPUs (AMD EPYC), summing to 53 s.", "Together these used 2.4 vCPU-hours."]}}